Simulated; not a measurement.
{"formula": "AgSb2F12", "space_group": "P-1", "property": "core-level shift in X-ray photoemission", "of": {"line": "Ag 3d", "reference": "silver, in space group 225"}, "method": {"name": "r²SCAN without spin–orbit coupling, with a core electron taken out of one atom in a supercell of 60 atoms, and the valence electrons relaxed (ΔSCF). Our own script subtracts the reference crystal's result", "program": "VASP 6.6.1, with our DFT code and pydefect 0.10.1 for a charged supercell's images", "known_error": "Our only tests on magnets were ten lines of Fe, Co, Ni, NiO, Co₃Sn₂S₂, CuBi₂O₄ and VN (to which r²SCAN gives moments), of which divalent Cu's lay 1.5 eV below the measured one, and the others from 0.7 below to 0.4 above, while in ionic oxides without moments most lines were about 1 eV too high."}, "notes": ["The hole leaves the supercell charged. The screening part includes a correction of +0.86 eV for its periodic images, with the electrons' permittivity of 2.3 to 2.8 that our DFT code gives in PBEsol+U.", "Counted from the valence band's top, as the known error's measurements of such crystals are too, a shift tells as much of that top as of the atom's charge. Counted from the Fermi level, as most spectra are, the line would lie higher by up to that top's real distance from the conduction band. The top is r²SCAN's, whose error differs between kinds of state, so a small shift between two crystals with unlike tops may be the functional's.", "A positive shift is a higher binding energy than the reference's. The initial-state part is from the level's depth in the ground state, and the screening part is positive where the hole is screened less well than in the reference. Satellites, vibrations and surfaces are left out.", "The level's depth is from the crystal's own cell, and the screening part from two runs of the supercell with the same settings, with the hole and without. There the hole's atom is a species of its own, and the others may have softer PAW files.", "The reference was calculated at its measured structure.", "The remaining notes are on the crystal's structure and ground state.", "Without a U, the gap in r²SCAN+rVV10 of a compound with moments on an open d shell can be several times too narrow.", "r²SCAN+rVV10 can choose the wrong magnetic order, or give one to a crystal that really has none."], "caution": "Some of these results are doubtful; see the notes after them.", "values": {"binding_energy_shift_eV": null, "counted_from": "the valence band's top", "reference_counted_from": "the Fermi level"}, "structure": {"cell": {"a": 5.01, "b": 5.343, "c": 8.515, "alpha": 76.81, "beta": 89.74, "gamma": 68.05}, "sites": [["Ag", "1a", 0, 0, 0], ["Sb", "2i", 0.2392, 0.5262, 0.7273], ["F", "2i", 0.1507, 0.2515, 0.2742], ["F", "2i", 0.1736, 0.2762, 0.6274], ["F", "2i", 0.1991, 0.2896, 0.9352], ["F", "2i", 0.3068, 0.7428, 0.8704], ["F", "2i", 0.3091, 0.7527, 0.546], ["F", "2i", 0.3623, 0.6954, 0.2214]], "relaxed_in": "r²SCAN+rVV10", "starting_structure": "a measured one from the Crystallography Open Database"}, "ground_state": {"method": "r²SCAN+rVV10", "program": "our DFT code", "energy_above_hull_meV_per_atom": 0, "magnetic_order": "antiferromagnetic", "kind_of_order_is_decided_in_this_method": false}, "notes_on_the_results": {"notes": ["Without any hole, VASP's electrons ended with other moments or a much narrower gap, and so not in the crystal's own state. These numbers are that other state's, and aren't counted as this crystal's values.", "These are the figures that aren't counted. Ag: 365.80 eV, which is 2.50 lower than in silver: −2.28 from the level's depth in the ground state, and −0.21 from the screening of the hole.", "The spins were started in the crystal's antiferromagnetic order. The reference, silver, is calculated with no moments allowed, so any shift includes what the moments themselves do. The calculated moment on Ag, if it is real, would split the line into a multiplet. That is left out, since the level is averaged over both spins, so a spectrum's tallest peak may lie elsewhere.", "In r²SCAN, whose gaps are usually too narrow, the hole pulls an empty level down to the valence band, and 0.1 electrons fall into it. That makes the energy less sure than usual. If a real hole does so too, its line has satellites, and this is the energy of its best screened part.", "The remaining notes are on the crystal's structure and ground state.", "Its volume ends 7% smaller than in the measured structure from which it began. The calculation leaves out thermal and zero-point expansion.", "The magnetic order is undecided, since the lowest states are too close to rank with confidence.", "The gap depends on the order: in r²SCAN+rVV10 and on the same k-points, another state, with a net moment of 1.0 μB per formula unit, has a gap that is 0.10 eV narrower."]}, "run_times": {"this_property": ["Our DFT code, PBEsol+U DFPT permittivity and Born charges with their ground state (30 atoms, 80 k-points, further k-points of its own for the field's response, spin-polarised): 2.1 min on 16 vCPUs (AMD EPYC).", "pydefect, image-charge correction: 2 s on 4 vCPUs (AMD EPYC).", "Its runs, timed or not, include those on its reference."]}}